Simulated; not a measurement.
{"material": "NbNiP", "space_group": "Pnma (62)", "method": "Plane-wave PAW DFT in our DFT code, on a perfect, fully ordered crystal, which may really be disordered, or stable only at another pressure or temperature. The main method, r²SCAN, relaxed it at 0 K within its space group, and searched its primitive cell for a lower electronic or magnetic state. Its Fermi surface is in r²SCAN, PBEsol, LAK (the meta-GGA of Lebeda, Aschebrock and Kümmel), HSE06 and r²SCAN with spin–orbit coupling, all from that structure and any moments, with no further search. Spin–orbit coupling is left out unless it's named. The interpolated bands were cut into sheets at a row of energies, for a thermal mean at 295 K, and Chambers's formula was summed over the electrons' semiclassical orbits on them, without magnetic breakdown. Except in any section on phonons, the scattering isn't calculated. Every state is assumed to have either the same mean free path λ or the same relaxation time, whose size then cancels from the weak-field Hall coefficient. In PBEsol and r²SCAN with spin–orbit coupling the sheets are the program's coarser ones, since the run with the usual ones failed. The Hall tensors for assumed scattering in PBEsol and r²SCAN with spin–orbit coupling, at 295 K, and any bands' parts of them, come instead from further runs, in which our own code summed the weak-field limit of Chambers's formula over the sheets' triangles, with no orbits. Those sheets were cut at the usual accuracy, though in PBEsol and r²SCAN with spin–orbit coupling without the program's optional refinement.", "definitions": "The Hall tensor R is that of E = (R B) × J, and is negative for electrons. Its mean is a third of its trace. The Hall density is 1/|eR|, from that mean, and counts the carriers only for a single round pocket. ρλ is the resistivity times an equal path, and its mean is that of the mean conductivity. The Hall mobility is the size of the mean R over the mean resistivity, so in an anisotropic metal it mixes directions. It's left out where the anisotropy is extreme, or puts it above the mobility for every choice of axes. The ballistic conductance is per area of the named plane. x lies along a, y in the plane of a and b, and z at right angles to both.", "tests": "Our tests, as shares of a Hall tensor's largest component (or of 0.5e-10 m³/C, if that is more), for assumed scattering: in the main method, finer meshes and sheets moved about 4,000 metals' tensors at 0 K by a median 0.3%, about one in 100 by over 10%, and the worst by 56%. Our own sum over the triangles stands in for the orbits where the usual sheets failed, where ρλ differs over tenfold between directions, or where the tensors at 0 and 295 K lie very far apart. In PBEsol, VASP with BoltzTraP2 repeated 131 cells of up to 8 atoms within a median 2.5% for equal paths and 5% for equal times, though a tenth were over about 20% off, and the worst 73%. The finer settings moved the mean transverse magnetoresistance at 100 T nm by a median 0.3% of itself and up to 20%, where it's over 0.001%. HSE06's k-mesh is twice as coarse as the others', and neither it nor the phonons' meshes were tested.", "lab_check": "Our Hall coefficients missed their lab check, which was fixed beforehand for equal paths. In 15 nonmagnetic compounds at room temperature, two of them silicides and none an aluminide, the main method's differed from the measured ones by a median 59%, with one sign wrong, and 5 of 14 elements' signs were wrong too. For equal times the compounds' differed by 57%, with no sign wrong. With the phonons' own scattering they differed by 39%, with no sign wrong, in the 14 that gave a value. Most of the measurements are of films or were read off figures, and three doubtful ones were left out. Other studies of three of our worst misses, which we looked for only afterwards, differ from those used by up to tenfold and lie nearer to ours, so these figures may overstate our errors up to twofold.", "series": ["Crystals in Pnma with 4 Ni, 4 P and 4 X in the primitive cell: Hall coefficients", "Crystals in Pnma with 4 Nb, 4 P and 4 X in the primitive cell: Hall coefficients", "Crystals in Pnma with 4 Nb, 4 Ni and 4 X in the primitive cell: Hall coefficients"], "doubts": ["Some of these results are doubtful; see the notes after them."], "with_the_phonons'_scattering": "Its phonons weren't calculated, so its stability is unchecked too.", "Hall_coefficient_at_295_K_for_assumed_scattering_1e-10_m3_C": {"r²SCAN": {"equal_mean_free_paths": {"field along a": 15.7, "field along b": 15.4, "field along c": -24.5, "mean": 2.2}, "equal_relaxation_times": {"field along a": 3.66, "field along b": 10.3, "field along c": -32.4, "mean": -6.14}}, "PBEsol": {"equal_mean_free_paths": {"field along a": 12.6, "field along b": 10.7, "field along c": -19.1, "mean": 1.42}, "equal_relaxation_times": {"field along a": 4.63, "field along b": 8.89, "field along c": -25.0, "mean": -3.84}}, "LAK": {"equal_mean_free_paths": {"field along a": 16.5, "field along b": 18.6, "field along c": -22.5, "mean": 4.2}, "equal_relaxation_times": {"field along a": 2.93, "field along b": 12.4, "field along c": -31.2, "mean": -5.29}}, "HSE06": {"equal_mean_free_paths": {"field along a": 22.4, "field along b": 24.6, "field along c": -33.0, "mean": 4.67}, "equal_relaxation_times": {"field along a": 5.75, "field along b": 16.7, "field along c": -44.6, "mean": -7.38}}, "r²SCAN with spin–orbit coupling": {"equal_mean_free_paths": {"field along a": 16.5, "field along b": 15.0, "field along c": -25.5, "mean": 2.02}, "equal_relaxation_times": {"field along a": 4.26, "field along b": 9.21, "field along c": -34.6, "mean": -7.04}}}, "its_mean_for_equal_paths": {"sign": "All 5 methods with a value have it positive, though they share that assumption.", "range_across_methods_1e-10_m3_C": 3.25, "as_percent_of_their_mean_size": 110.0, "equal_times_give_the_opposite_sign_in": ["r²SCAN", "PBEsol", "LAK", "HSE06", "r²SCAN with spin–orbit coupling"]}, "by_band_in_r²SCAN_for_equal_paths": {"about": "The bands near the Fermi level, upwards in energy, but for those with next to no part. Two that a screw axis sticks together on a face of the zone count as one.", "bands": [{"percent_of_the_conductivity": 51.7, "part_of_the_mean_Hall_coefficient_1e-10_m3_C": 41.5}, {"percent_of_the_conductivity": 48.3, "part_of_the_mean_Hall_coefficient_1e-10_m3_C": -39.3}]}, "magnetoresistance": {"about": "The rise of the resistivity in a field, in % and to no finer than 0.001, for equal paths. It depends only on the field times the path. A mean is over fields and currents along x, y and z. These values have no lab check.", "transverse_mean": {"r²SCAN": {"100 T nm": 6.9, "1000 T nm": 190.0}, "PBEsol": {"100 T nm": 6.5, "1000 T nm": 180.0}, "LAK": {"100 T nm": 6.9, "1000 T nm": 180.0}, "HSE06": {"100 T nm": 7.8, "1000 T nm": 210.0}, "r²SCAN with spin–orbit coupling": {"100 T nm": 7.3, "1000 T nm": 190.0}}, "longitudinal_mean": {"r²SCAN": {"100 T nm": 3.8, "1000 T nm": 42.0}, "PBEsol": {"100 T nm": 3.5, "1000 T nm": 42.0}, "LAK": {"100 T nm": 3.8, "1000 T nm": 41.0}, "HSE06": {"100 T nm": 4.2, "1000 T nm": 42.0}, "r²SCAN with spin–orbit coupling": {"100 T nm": 3.3, "1000 T nm": 34.0}}, "in_r²SCAN_at_100_T_nm": {"field along x": {"current along x": 2.9, "current along y": 5.7, "current along z": 6.5}, "field along y": {"current along x": 7.9, "current along y": 4.4, "current along z": 5.9}, "field along z": {"current along x": 8.6, "current along y": 6.8, "current along z": 4.1}}}, "Fermi_surface": {"r²SCAN": {"rho_lambda_1e-16_ohm_m2": {"along a": 41.9, "along b": 44.1, "along c": 37.6, "mean": 41.0}, "mean_speed_1e5_m_s": 4.08, "ballistic_conductance_1e15_S_m2": {"(001)": 0.192, "(100)": 0.172, "(010)": 0.173, "(110)": 0.176, "(101)": 0.189, "(011)": 0.178, "(111)": 0.18}}, "PBEsol": {"rho_lambda_1e-16_ohm_m2": {"along a": 38.9, "along b": 42.3, "along c": 33.4, "mean": 37.9}, "mean_speed_1e5_m_s": 3.66, "ballistic_conductance_1e15_S_m2": {"(001)": 0.213, "(100)": 0.186, "(010)": 0.183, "(110)": 0.187, "(101)": 0.207, "(011)": 0.191, "(111)": 0.193}}, "LAK": {"rho_lambda_1e-16_ohm_m2": {"along a": 42.6, "along b": 43.7, "along c": 38.3, "mean": 41.4}, "mean_speed_1e5_m_s": 4.17, "ballistic_conductance_1e15_S_m2": {"(001)": 0.189, "(100)": 0.17, "(010)": 0.173, "(110)": 0.176, "(101)": 0.187, "(011)": 0.178, "(111)": 0.179}}, "HSE06": {"rho_lambda_1e-16_ohm_m2": {"along a": 47.8, "along b": 47.7, "along c": 43.0, "mean": 46.0}, "mean_speed_1e5_m_s": 5.38, "ballistic_conductance_1e15_S_m2": {"(001)": 0.169, "(100)": 0.15, "(010)": 0.157, "(110)": 0.159, "(101)": 0.166, "(011)": 0.161, "(111)": 0.162}}, "r²SCAN with spin–orbit coupling": {"rho_lambda_1e-16_ohm_m2": {"along a": 43.0, "along b": 44.9, "along c": 38.3, "mean": 41.9}, "mean_speed_1e5_m_s": 3.99, "ballistic_conductance_1e15_S_m2": {"(001)": 0.187, "(100)": 0.167, "(010)": 0.169, "(110)": 0.173, "(101)": 0.185, "(011)": 0.175, "(111)": 0.176}}}, "at_0_K": {"Hall_coefficient_1e-10_m3_C": {"r²SCAN": {"equal_mean_free_paths": {"field along a": 21.7, "field along b": 18.3, "field along c": -34.7, "mean": 1.77}, "equal_relaxation_times": {"field along a": 6.04, "field along b": 11.6, "field along c": -42.8, "mean": -8.4}}, "LAK": {"equal_mean_free_paths": {"field along a": 22.1, "field along b": 23.5, "field along c": -30.3, "mean": 5.09}, "equal_relaxation_times": {"field along a": 5.25, "field along b": 16.0, "field along c": -38.6, "mean": -5.77}}, "HSE06": {"equal_mean_free_paths": {"field along a": 27.8, "field along b": 27.6, "field along c": -41.2, "mean": 4.73}, "equal_relaxation_times": {"field along a": 8.4, "field along b": 17.8, "field along c": -54.3, "mean": -9.37}}, "r²SCAN with spin–orbit coupling": {"equal_mean_free_paths": {"field along a": 23.3, "field along b": 18.8, "field along c": -33.2, "mean": 2.97}, "equal_relaxation_times": {"field along a": 6.81, "field along b": 13.0, "field along c": -42.0, "mean": -7.4}}}, "largest_change_of_a_component_with_finer_meshes_and_sheets_in_r²SCAN": {"equal_mean_free_paths": {"1e-10_m3_C": 0.023, "percent_of_the_largest_component": 0.1}, "equal_relaxation_times": {"1e-10_m3_C": 0.017, "percent_of_the_largest_component": 0.0}}}, "copper_calculated_likewise": {"Hall_coefficient_at_295_K_1e-10_m3_C": {"with_the_phonons'_scattering": {"r²SCAN": -0.399, "PBEsol": -0.389, "RPBE": -0.477}, "equal_mean_free_paths": {"r²SCAN": -0.357, "PBEsol": -0.358, "LAK": -0.35, "HSE06": -0.375}, "equal_relaxation_times": {"r²SCAN": -0.452, "PBEsol": -0.453, "LAK": -0.444, "HSE06": -0.472}}, "transverse_magnetoresistance_at_100_T_nm_percent": {"r²SCAN": 0.027, "PBEsol": 0.027, "LAK": 0.027, "HSE06": 0.028}}, "structure_in_r²SCAN": {"conventional_cell": {"lengths_A": [6.115, 3.5773, 7.0556], "angles_deg": [90.0, 90.0, 90.0]}, "primitive_vectors_A": [[6.115, 0.0, 0.0], [0.0, 3.5773, 0.0], [0.0, 0.0, 7.0556]], "fractional_sites": [["Nb", 0.0209, 0.25, 0.1668], ["Nb", 0.4791, 0.75, 0.6668], ["Nb", 0.9791, 0.75, 0.8332], ["Nb", 0.5209, 0.25, 0.3332], ["Ni", 0.1507, 0.25, 0.5684], ["Ni", 0.3493, 0.75, 0.0684], ["Ni", 0.8493, 0.75, 0.4316], ["Ni", 0.6507, 0.25, 0.9316], ["P", 0.284, 0.25, 0.8791], ["P", 0.216, 0.75, 0.3791], ["P", 0.716, 0.75, 0.1209], ["P", 0.784, 0.25, 0.6209]]}, "notes_on_the_results": {"doubts": ["The mean Hall coefficient's sign depends on the scattering: r²SCAN's for equal paths is the opposite of that for equal times, and so may be wrong.", "In r²SCAN its bands' parts of the mean Hall coefficient for equal paths nearly cancel, so unequal scattering could change even its sign."]}, "run_times": ["r²SCAN relaxation of the crystal, with a search for lower electronic states, in our DFT code (12 atoms): 297 s on 32 vCPUs (AMD EPYC 9755).", "r²SCAN Fermi sheets at 295 K, with their orbits in a magnetic field, in our DFT code (12 atoms): 223 s on 16 vCPUs (AMD EPYC 9R45).", "r²SCAN Fermi sheets at 0 K, with their orbits in a magnetic field, in our DFT code, 2 runs (12 atoms): 40 to 139 s each on 16 vCPUs (Intel Xeon).", "PBEsol Fermi sheets at 295 K, with their orbits in a magnetic field, in our DFT code, in which at least one calculation stopped for want of memory: 253 s on 16 vCPUs (Intel Xeon).", "PBEsol Fermi sheets at 295 K, with their orbits in a magnetic field, in our DFT code (12 atoms): 47 s on 16 vCPUs (Intel Xeon).", "LAK Fermi sheets at 295 K, with their orbits in a magnetic field, in our DFT code (12 atoms): 204 s on 16 vCPUs (AMD EPYC).", "LAK Fermi sheets at 0 K, with their orbits in a magnetic field, in our DFT code (12 atoms): 82 s on 16 vCPUs (AMD EPYC 9755).", "HSE06 Fermi sheets at 295 K, with their orbits in a magnetic field, in our DFT code (12 atoms): 311 s on 16 vCPUs (AMD EPYC).", "HSE06 Fermi sheets at 0 K, with their orbits in a magnetic field, in our DFT code (12 atoms): 78 s on 16 vCPUs (AMD EPYC).", "r²SCAN with spin–orbit coupling Fermi sheets at 295 K, with their orbits in a magnetic field, in our DFT code, in which at least one calculation stopped for want of memory: 212 s on 16 vCPUs (AMD EPYC).", "r²SCAN with spin–orbit coupling Fermi sheets at 295 K, with their orbits in a magnetic field, in our DFT code (12 atoms): 92 s on 16 vCPUs (AMD EPYC).", "r²SCAN with spin–orbit coupling Fermi sheets at 0 K, with their orbits in a magnetic field, in our DFT code (12 atoms): 139 s on 16 vCPUs (Intel Xeon).", "PBEsol Fermi sheets at 295 K, for the sum over their triangles, in our DFT code (12 atoms): 37 s on 16 vCPUs (AMD EPYC).", "r²SCAN with spin–orbit coupling Fermi sheets at 295 K, for the sum over their triangles, in our DFT code (12 atoms): 318 s on 16 vCPUs (Intel Xeon)."]}